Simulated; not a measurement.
{"series": "The ions of Mo(CO)L (L neutral), in the gas", "what_changes": "the ligand L", "about": "These values are gathered from the members' own records, and the series may have further members that aren't given here. A pair of members is compared in the methods that have both. The methods disagree on it if two put it in opposite orders, each by more than any stated margin, and it's otherwise too close to tell if one is within that margin. Signs are counted likewise. A percentage is null where the mean size is within the margin. Agreement between methods doesn't show that they're right.", "quantities": [{"quantity": "the vertical ionisation energy, in eV", "methods_and_checks": ["Single points in PySCF, in a triple-zeta basis with diffuse functions (quadruple zeta for CCSD(T)), on ωB97X-D3(BJ) structures, with a shared spin–orbit shift and, unless the value is vertical, zero-point energy. A member may never have been made. The check that follows covers only the members that are marked as within it. On 24 measured vertical ionisation energies of transition metals' compounds (d⁰ and d¹⁰ halides and oxides, metallocenes and two carbonyls), ωB97M-V is off by a mean of 0.22 eV (2.3%), which passes the limit of 5% that was set beforehand, as do its trends."], "members": [{"member": "Mo(C6H6)(CO) (L = C6H6, benzene)", "ωB97M-V": 6.48, "PBE0-D3(BJ)": 6.52, "r²SCAN-D4": 6.57, "B2GP-PLYP-D3(BJ)": 6.71, "CCSD(T)": 6.65}, {"member": "Mo(PhEt)(CO) (L = PhEt, ethylbenzene)", "ωB97M-V": 6.34, "PBE0-D3(BJ)": 6.37, "r²SCAN-D4": 6.42, "B2GP-PLYP-D3(BJ)": 6.58}, {"member": "Mo(cod)(CO) (L = cod, 1,5-cyclooctadiene)", "ωB97M-V": 6.17, "PBE0-D3(BJ)": 6.12, "r²SCAN-D4": 6.1, "B2GP-PLYP-D3(BJ)": 6.31}, {"member": "Mo(C4H6)(CO) (L = C4H6, butadiene)", "ωB97M-V": 6.83, "PBE0-D3(BJ)": 6.83, "r²SCAN-D4": 6.82, "B2GP-PLYP-D3(BJ)": 6.99, "CCSD(T)": 6.97}, {"member": "Mo(C2H4)(CO) (L = C2H4, ethylene)", "note": "The methods disagree on the spin of Mo(C2H4)(CO): the singlet is lower in B2GP-PLYP-D3(BJ), by up to 0.19 eV. The relaxed Mo(C2H4)(CO) is taken as the quintet in every method.", "ωB97M-V": 6.79, "PBE0-D3(BJ)": 7.14, "r²SCAN-D4": 7.38, "B2GP-PLYP-D3(BJ)": 6.97, "CCSD(T)": 7.08}, {"member": "Mo(CO)2 (L = CO, carbonyl)", "note": "It's within the check. The singlet of Mo(CO)2 lies too close to its triplet to be sure of its spin.", "ωB97M-V": 7.27, "PBE0-D3(BJ)": 7.47, "r²SCAN-D4": 7.58, "B2GP-PLYP-D3(BJ)": 7.62, "CCSD(T)": 7.46}, {"member": "Mo(CO)(NO) (L = NO, nitrosyl)", "note": "In ωB97M-V, Mo(CO)(NO)⁺ at the neutral's structure is a mixture of spins (⟨S²⟩ is 2.19, against 2.00 for a pure triplet), and no energy is corrected for that. The quartet of Mo(CO)(NO) lies too close to its doublet to be sure of its spin. Its own record has more doubts.", "ωB97M-V": 7.24, "PBE0-D3(BJ)": 7.39, "r²SCAN-D4": 7.46, "B2GP-PLYP-D3(BJ)": 7.4, "CCSD(T)": 7.47}, {"member": "Mo(CO)(N2) (L = N2, dinitrogen)", "note": "It's within the check. The methods disagree on the spin of Mo(CO)(N2): the triplet is lower in B2GP-PLYP-D3(BJ), by up to 0.09 eV. The relaxed Mo(CO)(N2) is taken as the quintet in every method.", "ωB97M-V": 6.41, "PBE0-D3(BJ)": 6.76, "r²SCAN-D4": 6.94, "B2GP-PLYP-D3(BJ)": 6.48, "CCSD(T)": 6.44}, {"member": "Mo(CO)(CNMe) (L = CNMe, methyl isocyanide)", "note": "It's within the check. The quintet of Mo(CO)(CNMe) lies too close to its triplet to be sure of its spin.", "ωB97M-V": 6.35, "PBE0-D3(BJ)": 6.53, "r²SCAN-D4": 6.62, "B2GP-PLYP-D3(BJ)": 6.65, "CCSD(T)": 6.56}, {"member": "Mo(CO)(PF3) (L = PF3, trifluorophosphine)", "note": "The singlet of Mo(CO)(PF3) lies too close to its triplet to be sure of its spin.", "ωB97M-V": 7.44, "PBE0-D3(BJ)": 7.58, "r²SCAN-D4": 7.65, "B2GP-PLYP-D3(BJ)": 7.77, "CCSD(T)": 7.66}, {"member": "Mo(CO)(PH3) (L = PH3, phosphine)", "note": "The quintet of Mo(CO)(PH3) lies too close to its triplet to be sure of its spin.", "ωB97M-V": 6.41, "PBE0-D3(BJ)": 6.54, "r²SCAN-D4": 6.64, "B2GP-PLYP-D3(BJ)": 6.67, "CCSD(T)": 6.62}, {"member": "Mo(CO)(PMe3) (L = PMe3, trimethylphosphine)", "note": "In the reference determinant of B2GP-PLYP-D3(BJ), Mo(CO)(PMe3) is a mixture of spins (⟨S²⟩ is 2.21, against 2.00 for a pure triplet), which makes B2GP-PLYP-D3(BJ) less sure.", "ωB97M-V": 5.9, "PBE0-D3(BJ)": 5.98, "r²SCAN-D4": 6.06, "B2GP-PLYP-D3(BJ)": 6.13, "CCSD(T)": 6.13}, {"member": "Mo(CO)(NH3) (L = NH3, ammine)", "ωB97M-V": 5.59, "PBE0-D3(BJ)": 5.77, "r²SCAN-D4": 5.82, "B2GP-PLYP-D3(BJ)": 5.57, "CCSD(T)": 5.68}], "agreement": {"margin": 0.05, "all methods": {"on_each_member's_sign": {"agree": 13, "disagree": 0}, "on_each_pair's_order": {"agree": 66, "disagree": 6, "too_close_to_tell": 6}}, "PBE0-D3(BJ) against ωB97M-V": {"on_each_member's_sign": {"agree": 13, "disagree": 0}, "on_each_pair's_order": {"agree": 70, "disagree": 1, "too_close_to_tell": 7}, "mean_difference": 0.137, "mean_absolute_difference_as_percent_of_the_mean_size": 2.2, "mean_absolute_difference_in_changes_between_members_as_percent_of_their_mean_size": 22.2}, "r²SCAN-D4 against ωB97M-V": {"on_each_member's_sign": {"agree": 13, "disagree": 0}, "on_each_pair's_order": {"agree": 68, "disagree": 3, "too_close_to_tell": 7}, "mean_difference": 0.218, "mean_absolute_difference_as_percent_of_the_mean_size": 3.5, "mean_absolute_difference_in_changes_between_members_as_percent_of_their_mean_size": 33.6}, "B2GP-PLYP-D3(BJ) against ωB97M-V": {"on_each_member's_sign": {"agree": 13, "disagree": 0}, "on_each_pair's_order": {"agree": 70, "disagree": 2, "too_close_to_tell": 6}, "mean_difference": 0.202, "mean_absolute_difference_as_percent_of_the_mean_size": 3.1, "mean_absolute_difference_in_changes_between_members_as_percent_of_their_mean_size": 18.9}, "CCSD(T) against ωB97M-V": {"on_each_member's_sign": {"agree": 11, "disagree": 0}, "on_each_pair's_order": {"agree": 50, "disagree": 1, "too_close_to_tell": 4}, "mean_difference": 0.183, "mean_absolute_difference_as_percent_of_the_mean_size": 2.8, "mean_absolute_difference_in_changes_between_members_as_percent_of_their_mean_size": 12.1}}}, {"quantity": "the adiabatic ionisation energy, in eV", "methods_and_checks": ["Single points in PySCF, in a triple-zeta basis with diffuse functions (quadruple zeta for CCSD(T)), on ωB97X-D3(BJ) structures, with a shared spin–orbit shift and, unless the value is vertical, zero-point energy. A member may never have been made. Each ion has the lowest form that any start reached. Other isomers weren't searched for, and may lie lower. The check that follows covers only the members that are marked as within it. On 23 measured adiabatic ionisation energies of transition metals' compounds (small oxides, carbonyls, Cp compounds and three monofluorides), ωB97M-V is off by a mean of 0.22 eV (2.9%), which passes the limit of 5% that was set beforehand, as do its trends."], "members": [{"member": "Mo(C6H6)(CO) (L = C6H6, benzene)", "ωB97M-V": 6.29, "PBE0-D3(BJ)": 6.4, "r²SCAN-D4": 6.47, "B2GP-PLYP-D3(BJ)": 6.62, "CCSD(T)": 6.54}, {"member": "Mo(PhEt)(CO) (L = PhEt, ethylbenzene)", "ωB97M-V": 6.13, "PBE0-D3(BJ)": 6.21, "r²SCAN-D4": 6.26, "B2GP-PLYP-D3(BJ)": 6.42}, {"member": "Mo(cod)(CO) (L = cod, 1,5-cyclooctadiene)", "ωB97M-V": 5.73, "PBE0-D3(BJ)": 5.75, "r²SCAN-D4": 5.81, "B2GP-PLYP-D3(BJ)": 5.96}, {"member": "Mo(C4H6)(CO) (L = C4H6, butadiene)", "note": "The quartet of Mo(C4H6)(CO)⁺ lies too close to its doublet to be sure of its spin.", "ωB97M-V": 6.55, "PBE0-D3(BJ)": 6.6, "r²SCAN-D4": 6.65, "B2GP-PLYP-D3(BJ)": 6.75, "CCSD(T)": 6.73}, {"member": "Mo(C2H4)(CO) (L = C2H4, ethylene)", "note": "The methods disagree on the spin of Mo(C2H4)(CO): the singlet is lower in B2GP-PLYP-D3(BJ), by up to 0.19 eV. The relaxed Mo(C2H4)(CO) is taken as the quintet in every method. The methods disagree on the spin of Mo(C2H4)(CO)⁺: the quartet is lower in PBE0-D3(BJ) and r²SCAN-D4, by up to 0.10 eV. The relaxed Mo(C2H4)(CO)⁺ is taken as the sextet in every method.", "ωB97M-V": 6.26, "PBE0-D3(BJ)": 6.62, "r²SCAN-D4": 6.8, "B2GP-PLYP-D3(BJ)": 6.4, "CCSD(T)": 6.36}, {"member": "Mo(CO)2 (L = CO, carbonyl)", "note": "It's within the check. CCSD(T) is unsure, since its triples move it by 0.76 eV for this value. The singlet of Mo(CO)2 lies too close to its triplet to be sure of its spin.", "ωB97M-V": 6.62, "PBE0-D3(BJ)": 7.08, "r²SCAN-D4": 7.32, "B2GP-PLYP-D3(BJ)": 7.12, "CCSD(T)": 6.81}, {"member": "Mo(CO)(NO) (L = NO, nitrosyl)", "note": "The quartet of Mo(CO)(NO) lies too close to its doublet to be sure of its spin. In the reference determinant of CCSD(T), Mo(CO)(NO) is a mixture of spins (⟨S²⟩ is 1.12, against 0.75 for a pure doublet), which makes CCSD(T) and B2GP-PLYP-D3(BJ) less sure. Its own record has more doubts.", "ωB97M-V": 6.89, "PBE0-D3(BJ)": 7.15, "r²SCAN-D4": 7.31, "B2GP-PLYP-D3(BJ)": 7.19, "CCSD(T)": 7.23}, {"member": "Mo(CO)(N2) (L = N2, dinitrogen)", "note": "The methods disagree on the spin of Mo(CO)(N2): the triplet is lower in B2GP-PLYP-D3(BJ), by up to 0.09 eV. The relaxed Mo(CO)(N2) is taken as the quintet in every method.", "ωB97M-V": 6.04, "PBE0-D3(BJ)": 6.5, "r²SCAN-D4": 6.74, "B2GP-PLYP-D3(BJ)": 6.19, "CCSD(T)": 6.14}, {"member": "Mo(CO)(CNMe) (L = CNMe, methyl isocyanide)", "note": "CCSD(T) is unsure, since its triples move it by 0.77 eV for this value. The quintet of Mo(CO)(CNMe) lies too close to its triplet to be sure of its spin.", "ωB97M-V": 5.39, "PBE0-D3(BJ)": 5.82, "r²SCAN-D4": 6.05, "B2GP-PLYP-D3(BJ)": 5.85, "CCSD(T)": 5.63}, {"member": "Mo(CO)(PF3) (L = PF3, trifluorophosphine)", "note": "CCSD(T) is unsure, since its triples move it by 0.70 eV for this value. The singlet of Mo(CO)(PF3) lies too close to its triplet to be sure of its spin. Its own record has more doubts.", "ωB97M-V": 6.67, "PBE0-D3(BJ)": 6.94, "r²SCAN-D4": 7.15, "B2GP-PLYP-D3(BJ)": 7.07, "CCSD(T)": 6.81}, {"member": "Mo(CO)(PH3) (L = PH3, phosphine)", "note": "CCSD(T) is unsure, since its triples move it by 0.69 eV for this value. The quintet of Mo(CO)(PH3) lies too close to its triplet to be sure of its spin.", "ωB97M-V": 5.61, "PBE0-D3(BJ)": 5.89, "r²SCAN-D4": 6.07, "B2GP-PLYP-D3(BJ)": 5.98, "CCSD(T)": 5.78}, {"member": "Mo(CO)(PMe3) (L = PMe3, trimethylphosphine)", "note": "CCSD(T) is unsure, since its triples move it by 0.70 eV for this value. In the reference determinant of B2GP-PLYP-D3(BJ), Mo(CO)(PMe3) is a mixture of spins (⟨S²⟩ is 2.21, against 2.00 for a pure triplet), which makes B2GP-PLYP-D3(BJ) less sure.", "ωB97M-V": 5.29, "PBE0-D3(BJ)": 5.52, "r²SCAN-D4": 5.71, "B2GP-PLYP-D3(BJ)": 5.67, "CCSD(T)": 5.53}, {"member": "Mo(CO)(NH3) (L = NH3, ammine)", "ωB97M-V": 5.25, "PBE0-D3(BJ)": 5.51, "r²SCAN-D4": 5.61, "B2GP-PLYP-D3(BJ)": 5.28, "CCSD(T)": 5.37}], "agreement": {"margin": 0.05, "all methods": {"on_each_member's_sign": {"agree": 13, "disagree": 0}, "on_each_pair's_order": {"agree": 66, "disagree": 7, "too_close_to_tell": 5}}, "PBE0-D3(BJ) against ωB97M-V": {"on_each_member's_sign": {"agree": 13, "disagree": 0}, "on_each_pair's_order": {"agree": 70, "disagree": 4, "too_close_to_tell": 4}, "mean_difference": 0.252, "mean_absolute_difference_as_percent_of_the_mean_size": 4.2, "mean_absolute_difference_in_changes_between_members_as_percent_of_their_mean_size": 26.9}, "r²SCAN-D4 against ωB97M-V": {"on_each_member's_sign": {"agree": 13, "disagree": 0}, "on_each_pair's_order": {"agree": 67, "disagree": 6, "too_close_to_tell": 5}, "mean_difference": 0.402, "mean_absolute_difference_as_percent_of_the_mean_size": 6.6, "mean_absolute_difference_in_changes_between_members_as_percent_of_their_mean_size": 39.5}, "B2GP-PLYP-D3(BJ) against ωB97M-V": {"on_each_member's_sign": {"agree": 13, "disagree": 0}, "on_each_pair's_order": {"agree": 73, "disagree": 0, "too_close_to_tell": 5}, "mean_difference": 0.291, "mean_absolute_difference_as_percent_of_the_mean_size": 4.8, "mean_absolute_difference_in_changes_between_members_as_percent_of_their_mean_size": 24.3}, "CCSD(T) against ωB97M-V": {"on_each_member's_sign": {"agree": 11, "disagree": 0}, "on_each_pair's_order": {"agree": 52, "disagree": 0, "too_close_to_tell": 3}, "mean_difference": 0.188, "mean_absolute_difference_as_percent_of_the_mean_size": 3.1, "mean_absolute_difference_in_changes_between_members_as_percent_of_their_mean_size": 12.2}}}, {"quantity": "the adiabatic electron affinity, in eV"}, {"quantity": "the peak of the total cross section for ionisation by electrons, in Å²", "methods_and_checks": ["The binary-encounter-Bethe (BEB) model, on PySCF's Hartree–Fock orbitals with its threshold moved to DFT's ionisation energy, or on G₀W₀'s levels from ωB97X-D3(BJ). Both have core potentials beyond Ne. On 1 measured peak cross section of a transition metal's compound, BEB on Hartree–Fock's levels is off by 0.30 Å² (2.0%), but that is too few to judge."], "members": [{"member": "Mo(C6H6)(CO) (L = C6H6, benzene)", "BEB on Hartree–Fock's levels": 22.9, "BEB on G₀W₀'s levels": 25.9}, {"member": "Mo(PhEt)(CO) (L = PhEt, ethylbenzene)", "BEB on Hartree–Fock's levels": 28.1, "BEB on G₀W₀'s levels": 31.9}, {"member": "Mo(cod)(CO) (L = cod, 1,5-cyclooctadiene)", "BEB on Hartree–Fock's levels": 28.8, "BEB on G₀W₀'s levels": 33.2}, {"member": "Mo(C4H6)(CO) (L = C4H6, butadiene)", "BEB on Hartree–Fock's levels": 19.6, "BEB on G₀W₀'s levels": 21.6}, {"member": "Mo(C2H4)(CO) (L = C2H4, ethylene)", "note": "The methods disagree on the spin of Mo(C2H4)(CO): the singlet is lower in B2GP-PLYP-D3(BJ), by up to 0.19 eV. The relaxed Mo(C2H4)(CO) is taken as the quintet in every method.", "BEB on Hartree–Fock's levels": 14.1, "BEB on G₀W₀'s levels": 16.6}, {"member": "Mo(CO)2 (L = CO, carbonyl)", "note": "The singlet of Mo(CO)2 lies too close to its triplet to be sure of its spin.", "BEB on Hartree–Fock's levels": 11.6, "BEB on G₀W₀'s levels": 13.7}, {"member": "Mo(CO)(NO) (L = NO, nitrosyl)", "note": "The quartet of Mo(CO)(NO) lies too close to its doublet to be sure of its spin. In the reference determinant of CCSD(T), Mo(CO)(NO) is a mixture of spins (⟨S²⟩ is 1.12, against 0.75 for a pure doublet), which makes CCSD(T) and B2GP-PLYP-D3(BJ) less sure.", "BEB on Hartree–Fock's levels": 10.8, "BEB on G₀W₀'s levels": 13.7}, {"member": "Mo(CO)(N2) (L = N2, dinitrogen)", "note": "The methods disagree on the spin of Mo(CO)(N2): the triplet is lower in B2GP-PLYP-D3(BJ), by up to 0.09 eV. The relaxed Mo(CO)(N2) is taken as the quintet in every method.", "BEB on Hartree–Fock's levels": 11.1, "BEB on G₀W₀'s levels": 13.8}, {"member": "Mo(CO)(CNMe) (L = CNMe, methyl isocyanide)", "note": "The quintet of Mo(CO)(CNMe) lies too close to its triplet to be sure of its spin.", "BEB on Hartree–Fock's levels": 15.6, "BEB on G₀W₀'s levels": 18.7}, {"member": "Mo(CO)(PF3) (L = PF3, trifluorophosphine)", "note": "The singlet of Mo(CO)(PF3) lies too close to its triplet to be sure of its spin.", "BEB on Hartree–Fock's levels": 13.7, "BEB on G₀W₀'s levels": 16.4}, {"member": "Mo(CO)(PH3) (L = PH3, phosphine)", "note": "The quintet of Mo(CO)(PH3) lies too close to its triplet to be sure of its spin.", "BEB on Hartree–Fock's levels": 14.3, "BEB on G₀W₀'s levels": 17.2}, {"member": "Mo(CO)(PMe3) (L = PMe3, trimethylphosphine)", "note": "In the reference determinant of B2GP-PLYP-D3(BJ), Mo(CO)(PMe3) is a mixture of spins (⟨S²⟩ is 2.21, against 2.00 for a pure triplet), which makes B2GP-PLYP-D3(BJ) less sure.", "BEB on Hartree–Fock's levels": 22.1, "BEB on G₀W₀'s levels": 26.5}, {"member": "Mo(CO)(NH3) (L = NH3, ammine)", "BEB on Hartree–Fock's levels": 12.5, "BEB on G₀W₀'s levels": 15.5}], "agreement": {"BEB on G₀W₀'s levels against BEB on Hartree–Fock's levels": {"on_each_member's_sign": {"agree": 13, "disagree": 0}, "on_each_pair's_order": {"agree": 75, "disagree": 2, "too_close_to_tell": 1}, "mean_difference": 3.04, "mean_absolute_difference_as_percent_of_the_mean_size": 17.5, "mean_absolute_difference_in_changes_between_members_as_percent_of_their_mean_size": 11.8}}}, {"quantity": "the mean static electronic polarisability, in Å³", "methods_and_checks": ["ωB97M-V without its VV10 term, in PySCF, with all electrons in x2c-TZVPPall and diffuse functions. The polarisability is the electronic part alone, from the dipole in small static fields. The check that follows covers only the members that are marked as within it. On 16 measured polarisabilities (of hydrides, halides, three metallocenes and OsO4), ωB97M-V is off by a mean of 0.31 Å³ (3.6%), which passes the limit of 6% that was set beforehand, as do its trends."], "members": [{"member": "Mo(C6H6)(CO) (L = C6H6, benzene)", "ωB97M-V": 18.0}, {"member": "Mo(PhEt)(CO) (L = PhEt, ethylbenzene)", "ωB97M-V": 21.6}, {"member": "Mo(cod)(CO) (L = cod, 1,5-cyclooctadiene)", "ωB97M-V": 22.4}, {"member": "Mo(C4H6)(CO) (L = C4H6, butadiene)", "ωB97M-V": 15.5}, {"member": "Mo(C2H4)(CO) (L = C2H4, ethylene)", "note": "The methods disagree on the spin of Mo(C2H4)(CO): the singlet is lower in B2GP-PLYP-D3(BJ), by up to 0.19 eV. The relaxed Mo(C2H4)(CO) is taken as the quintet in every method.", "ωB97M-V": 16.2}, {"member": "Mo(CO)2 (L = CO, carbonyl)", "note": "The singlet of Mo(CO)2 lies too close to its triplet to be sure of its spin.", "ωB97M-V": 12.5}, {"member": "Mo(CO)(NO) (L = NO, nitrosyl)", "note": "The quartet of Mo(CO)(NO) lies too close to its doublet to be sure of its spin. In the reference determinant of CCSD(T), Mo(CO)(NO) is a mixture of spins (⟨S²⟩ is 1.12, against 0.75 for a pure doublet), which makes CCSD(T) and B2GP-PLYP-D3(BJ) less sure.", "ωB97M-V": 12.9}, {"member": "Mo(CO)(N2) (L = N2, dinitrogen)", "note": "The methods disagree on the spin of Mo(CO)(N2): the triplet is lower in B2GP-PLYP-D3(BJ), by up to 0.09 eV. The relaxed Mo(CO)(N2) is taken as the quintet in every method.", "ωB97M-V": 16.5}, {"member": "Mo(CO)(CNMe) (L = CNMe, methyl isocyanide)", "note": "The quintet of Mo(CO)(CNMe) lies too close to its triplet to be sure of its spin.", "ωB97M-V": 16.6}, {"member": "Mo(CO)(PF3) (L = PF3, trifluorophosphine)", "note": "The singlet of Mo(CO)(PF3) lies too close to its triplet to be sure of its spin.", "ωB97M-V": 13.4}, {"member": "Mo(CO)(PH3) (L = PH3, phosphine)", "note": "The quintet of Mo(CO)(PH3) lies too close to its triplet to be sure of its spin.", "ωB97M-V": 15.1}, {"member": "Mo(CO)(PMe3) (L = PMe3, trimethylphosphine)", "note": "In the reference determinant of B2GP-PLYP-D3(BJ), Mo(CO)(PMe3) is a mixture of spins (⟨S²⟩ is 2.21, against 2.00 for a pure triplet), which makes B2GP-PLYP-D3(BJ) less sure.", "ωB97M-V": 21.1}, {"member": "Mo(CO)(NH3) (L = NH3, ammine)", "ωB97M-V": 15.0}]}]}